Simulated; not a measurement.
{"formula": "SrCoTaO5", "space_group": "C2/c", "property": "altermagnetism and spin splitting", "method": {"name": "r²SCAN+U (U = 2.3 eV on Co)", "program": "dft", "known_error": "Its classing of a given order agreed with a second analysis for all 137 antiferromagnets in our tests, so it is as sure as the calculated order and structure."}, "notes": ["The values leave out spin–orbit coupling.", "The remaining notes are on the crystal's structure and ground state.", "In our tests on oxides, the gap in r²SCAN with a U missed measured ones by 0.5 eV on average, and was about as often too wide as too narrow.", "r²SCAN+U can choose the wrong magnetic order, or give one to a crystal that really has none."], "values": {"is_altermagnet": false, "largest_spin_moment_within_a_sphere_μB": 2.85}, "structure": {"cell": {"a": 6.72, "b": 9.374, "c": 7.455, "beta": 112.1}, "sites": [["Sr", "4e", 0, 0.3294, 0.25], ["Co", "4e", 0, 0.6808, 0.25], ["Ta", "4a", 0, 0, 0], ["O", "4e", 0, 0.0636, 0.25], ["O", "8f", 0.09, 0.1974, 0.5977], ["O", "8f", 0.1918, 0.4459, 0.9189]], "relaxed_in": "r²SCAN+U (U = 2.3 eV on Co)", "starting_structure": "a calculated one from the Alexandria database"}, "ground_state": {"method": "r²SCAN+U", "program": "dft", "energy_above_hull_meV_per_atom": 70, "magnetic_order": "antiferromagnetic"}, "notes_on_the_results": {"notes": ["In the calculated order, spins are parallel out to 4.18 Å, and opposed in all of the Co–Co pairs at 5.04 Å and in all at 5.77 Å. The real crystal's pattern can be another.", "It isn't an altermagnet, since a translation takes one spin's atoms to the other's, which makes the two spins' bands the same at every k-point. None of the orders that were searched is one."]}}